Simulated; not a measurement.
{"formula": "BeO", "crystal": "BeO", "space_group": "P6_3mc", "property": "how much a point defect lowers the lattice thermal conductivity", "of": {"defect": "As between the atoms", "charge": 3, "unpaired_electrons": 0, "masses_amu": {"As": 74.9}, "1e20_per_cm3_as_percent_of_the_atoms": 0.069}, "series": ["Defects between the atoms in BeO, at a charge of +3, as scatterers of heat", "As between the atoms in BeO, at each charge, as a scatterer of heat", "As between the atoms in different crystals, at a charge of +3, as a scatterer of heat"], "method": {"programs": "VASP 6.6.1 for the forces, phono3py 4.13 for three-phonon scattering and the Boltzmann equation, FourPhonon 1.3 for four-phonon scattering, and our own scripts for the sum over the three lowest branches, isotope scattering (by Tamura's formula), relaxations, force constants and T-matrix", "steps": ["The defect's spin and starting structure were taken from a separate search of ours in VASP, among several structures.", "It was relaxed in r²SCAN in supercells of 72 and 192 sites, and from r²SCAN's structure in HSE06 and in PBEsol in 72, each at that method's own lattice constants, in a uniform background charge. Since one k-point can distort a defect in the small supercell, r²SCAN relaxed it there with 3 symmetric ones, and the force that one alone then leaves was taken out of the other two methods' relaxations. Its distances and stretching constants are given for the large supercell in r²SCAN, and for the small one in the other two.", "In each of those, force constants were calculated for the guest and its first neighbours, and for any far-moved or spin-bearing atoms and their neighbours, by moves of ±0.02 Å, with symmetry used for equivalent atoms. In r²SCAN's small supercell that was done for the nearest 25 atoms, out to about the second neighbours, and every method takes the outer ones' part from there. In r²SCAN's large supercell it was also done for 2 atoms at the ends of the bonds beyond those that the strain weakens most, and every method takes their part from there. HSE06 and PBEsol take the change from the small supercell to the large one from r²SCAN. Further out, to about 7 Å, the change in the force constants comes from the defect's strain and the pure crystal's third-order constants.", "Each phonon's rate of scattering is the T-matrix's, which holds to all orders for one defect in an endless crystal (after Mingo and others, 2010). It's averaged over the defect's orientations, multiplied by the concentration, and added to the phonon's other rates. A rate that is given for a frequency is a weighted mean over the phonons within about 12% of it, each scaled to it as the fourth power (or within about 20% and as the square, for the pure crystal's). So near a sharp resonance it can be far from the rate at that very frequency. Mass and bonds interfere, so their separate parts don't add up to the whole. A resonance here is a frequency at which one scattering channel's phase shift rises through an odd multiple of π/2, where that channel scatters as strongly as it can. It may be sharp or very broad, and is counted only if the shift goes on by at least 0.1π before it falls back. The shifts are found with the crystal's spectrum smoothed over about 0.2% of its highest frequency, so a resonance that needs a sharper feature of that spectrum, such as a flat band's edge, isn't counted. In 200 tests on coarser grids of frequencies and wavevectors, 96% gave the same result within 3%. In the others the lowest resonance moved by up to 60%, or was found on only one grid.", "The pure crystal was relaxed in each method, at 0 K and with no thermal expansion. HSE06's was relaxed in r²SCAN with the hybrid's change in the forces and stress added, as found in a supercell of 72 atoms.", "Its harmonic force constants come from moving each atom by ±0.02 Å, in r²SCAN in a supercell of 192 atoms. HSE06's and PBEsol's are those, plus the method's own difference from r²SCAN in 72 atoms. Each supercell has one k-point, away from Γ, and a cutoff of 420 eV. The dipoles' long-range part has VASP's Born charges in PBEsol, and the electronic permittivity in r²SCAN from our DFT code. It's multiplied by 0.97 in HSE06 and 0.87 in PBEsol, as fitted to their distant force constants.", "Its third- and fourth-order constants were fitted to the forces in small, randomly shaken supercells, in r²SCAN and in PBEsol. HSE06 has no fit of its own. It takes r²SCAN's, with the third order multiplied by 1.06, the ratio of the two methods' cubic forces in one shaken supercell.", "The conductivity is the lattice's alone, with three-phonon, four-phonon and natural isotope scattering, and is a mean over directions unless one is named. Relaxation times were summed over a mesh of 10,625 wavevectors, except in the three lowest branches, which our own script summed over 6,000 distinct ones that crowd towards Γ. There the three- and four-phonon rates are interpolated, with the three-phonon ones near Γ calculated on meshes two and four times as fine. For longer waves than were calculated, both are taken to fall as the square of the frequency. What the full solution of the Boltzmann equation adds to the relaxation times' result was taken from a mesh of 2,025 wavevectors, and the tunnelling between branches was added."], "known_error": "This method missed our pass mark against measurements at 300 K. For 11 impurities that give few free carriers, r²SCAN's added thermal resistivity is typically off by a factor of 1.6, either way, where the mark was 1.5. The worst three are off by 2.5 to 3, and the conductivity itself typically by 22%. Of 21 pairs of their samples that differ clearly, 15 are in the right order. A twelfth impurity gave no result. No oxide or interstitial is in that check. It's much worse for dopants that give free carriers. For five in Si, 3C-SiC and GaN, the measured added resistivity is typically four times r²SCAN's, and can be far more, probably because the carriers' own scattering is left out. So these values aren't those of a crystal with that many free carriers. The change in the force constants is cut off beyond the nearest atoms, in every method alike. Against r²SCAN's own forces for a frozen sound wave, on ten dopants, that put the bonds' part of the scattering off by about 10% in the middle of the acoustic band, and by a typical factor of 1.5 (2.7 at worst) at the lowest frequencies tested, either way. Against published calculations of 12 defects, r²SCAN's added resistivity is within 40% for nine. For three shallow dopants it's about two to four times smaller than theirs, which we haven't explained."}, "results": {"r²SCAN": {"mean_conductivity_at_300_K_without_free_carriers_W_per_m_K": {"pure": 348, "1e17 per cm³": 346, "1e18 per cm³": 333, "1e19 per cm³": 248, "1e20 per cm³": 86.1, "1e21 per cm³": 20.6}, "defects_per_cm3_that_lower_it_by": {"a tenth": 2.5e+18, "half": 2.7e+19}, "with_1e20_defects_per_cm3": {"fall_at_300_K_percent": 75, "added_thermal_resistivity_at_300_K_m_K_per_kW": 8.7, "conductivity_at_300_K_with_part_of_the_scattering_W_per_m_K": {"the change of the bonds alone, as if the guest had no mass": 111}, "other_conductivities_W_per_m_K": {"across c, at 300 K": {"pure": 346, "with_defects": 84.8}, "along c, at 300 K": {"pure": 353, "with_defects": 88.9}, "at 200 K": {"pure": 692, "with_defects": 105}, "at 400 K": {"pure": 228, "with_defects": 77.0}, "at 600 K": {"pure": 131, "with_defects": 62.6}, "with boundaries that limit free paths to 20 nm, at 300 K": {"pure": 55.0, "with_defects": 31.5}, "with boundaries that limit free paths to 100 nm, at 300 K": {"pure": 155, "with_defects": 51.9}, "with boundaries that limit free paths to 1000 nm, at 300 K": {"pure": 291, "with_defects": 69.9}}, "below_which_half_of_the_heat_is_carried_by_relaxation_times_at_300_K": {"frequency_THz": {"pure": 11}, "free_path_nm": {"pure": 87}}, "mean_scattering_rates_of_phonons_at_300_K_per_ns": {"3 THz": {"by_the_defects": 17, "by_their_bonds_alone": 3.2, "in_the_pure_crystal": 11}, "4 THz": {"by_the_defects": 290, "by_their_bonds_alone": 11, "in_the_pure_crystal": 22}, "6 THz": {"by_the_defects": 180, "by_their_bonds_alone": 170, "in_the_pure_crystal": 56}, "8 THz": {"by_the_defects": 250, "by_their_bonds_alone": 270, "in_the_pure_crystal": 85}, "12 THz": {"by_the_defects": 270, "by_their_bonds_alone": 260, "in_the_pure_crystal": 73}, "16 THz": {"by_the_defects": 320, "by_their_bonds_alone": 310, "in_the_pure_crystal": 89}}}, "lowest_resonance": {"frequency_THz": 4.4}, "the_guest's_neighbours": [{"to": "1 O", "distance_Å": 1.8, "stretching_constant_eV_per_Å2": 18.1}, {"to": "1 O", "stretching_constant_eV_per_Å2": 8.3}, {"to": "2 O", "distance_Å": 1.88, "stretching_constant_eV_per_Å2": 9.4}, {"to": "1 Be", "stretching_constant_eV_per_Å2": 9.0}], "principal_stiffnesses_against_moving_that_atom_alone_eV_per_Å2": {"As": [27.3, 28.6, 37.6]}}, "HSE06": {"mean_conductivity_at_300_K_without_free_carriers_W_per_m_K": {"pure": 377, "1e17 per cm³": 376, "1e18 per cm³": 361, "1e19 per cm³": 267, "1e20 per cm³": 93.2, "1e21 per cm³": 22.8}, "defects_per_cm3_that_lower_it_by": {"a tenth": 2.5e+18, "half": 2.7e+19}, "with_1e20_defects_per_cm3": {"fall_at_300_K_percent": 75, "added_thermal_resistivity_at_300_K_m_K_per_kW": 8.1, "conductivity_at_300_K_with_part_of_the_scattering_W_per_m_K": {"the change of the bonds alone, as if the guest had no mass": 121}, "other_conductivities_W_per_m_K": {"across c, at 300 K": {"pure": 374, "with_defects": 91.8}, "along c, at 300 K": {"pure": 385, "with_defects": 96.0}, "at 200 K": {"pure": 749, "with_defects": 115}, "at 400 K": {"pure": 249, "with_defects": 83.2}, "at 600 K": {"pure": 146, "with_defects": 68.1}, "with boundaries that limit free paths to 20 nm, at 300 K": {"pure": 56.8, "with_defects": 32.6}, "with boundaries that limit free paths to 100 nm, at 300 K": {"pure": 162, "with_defects": 54.4}, "with boundaries that limit free paths to 1000 nm, at 300 K": {"pure": 312, "with_defects": 73.7}}, "below_which_half_of_the_heat_is_carried_by_relaxation_times_at_300_K": {"frequency_THz": {"pure": 11}, "free_path_nm": {"pure": 92}}, "mean_scattering_rates_of_phonons_at_300_K_per_ns": {"3 THz": {"by_the_defects": 15, "by_their_bonds_alone": 2.9, "in_the_pure_crystal": 12}, "4 THz": {"by_the_defects": 210, "by_their_bonds_alone": 10, "in_the_pure_crystal": 22}, "6 THz": {"by_the_defects": 240, "by_their_bonds_alone": 100, "in_the_pure_crystal": 51}, "8 THz": {"by_the_defects": 240, "by_their_bonds_alone": 270, "in_the_pure_crystal": 75}, "12 THz": {"by_the_defects": 260, "by_their_bonds_alone": 260, "in_the_pure_crystal": 73}, "16 THz": {"by_the_defects": 310, "by_their_bonds_alone": 300, "in_the_pure_crystal": 85}}}, "lowest_resonance": {"frequency_THz": 4.5}, "the_guest's_neighbours": [{"to": "1 O", "distance_Å": 1.78, "stretching_constant_eV_per_Å2": 20.6}, {"to": "2 O"}, {"to": "1 O"}, {"to": "1 Be"}], "principal_stiffnesses_against_moving_that_atom_alone_eV_per_Å2": {"As": [29.4, 30.3, 39.9]}}, "PBEsol": {"mean_conductivity_at_300_K_without_free_carriers_W_per_m_K": {"pure": 366, "1e17 per cm³": 365, "1e18 per cm³": 350, "1e19 per cm³": 262, "1e20 per cm³": 92.9, "1e21 per cm³": 22.7}, "defects_per_cm3_that_lower_it_by": {"a tenth": 2.5e+18, "half": 2.8e+19}, "with_1e20_defects_per_cm3": {"fall_at_300_K_percent": 75, "added_thermal_resistivity_at_300_K_m_K_per_kW": 8.0, "conductivity_at_300_K_with_part_of_the_scattering_W_per_m_K": {"the change of the bonds alone, as if the guest had no mass": 117}, "other_conductivities_W_per_m_K": {"across c, at 300 K": {"pure": 362, "with_defects": 91.0}, "along c, at 300 K": {"pure": 376, "with_defects": 96.7}, "at 200 K": {"pure": 738, "with_defects": 114}, "at 400 K": {"pure": 241, "with_defects": 82.4}, "at 600 K": {"pure": 140, "with_defects": 66.7}, "with boundaries that limit free paths to 20 nm, at 300 K": {"pure": 55.7, "with_defects": 32.3}, "with boundaries that limit free paths to 100 nm, at 300 K": {"pure": 158, "with_defects": 54.0}, "with boundaries that limit free paths to 1000 nm, at 300 K": {"pure": 301, "with_defects": 72.5}}, "below_which_half_of_the_heat_is_carried_by_relaxation_times_at_300_K": {"frequency_THz": {"pure": 10}, "free_path_nm": {"pure": 91}}, "mean_scattering_rates_of_phonons_at_300_K_per_ns": {"3 THz": {"by_the_defects": 26, "by_their_bonds_alone": 4.2, "in_the_pure_crystal": 12}, "4 THz": {"by_the_defects": 510, "by_their_bonds_alone": 79, "in_the_pure_crystal": 22}, "6 THz": {"by_the_defects": 180, "by_their_bonds_alone": 140, "in_the_pure_crystal": 49}, "8 THz": {"by_the_defects": 240, "by_their_bonds_alone": 260, "in_the_pure_crystal": 70}, "12 THz": {"by_the_defects": 260, "by_their_bonds_alone": 250, "in_the_pure_crystal": 74}, "16 THz": {"by_the_defects": 310, "by_their_bonds_alone": 300, "in_the_pure_crystal": 94}}}, "lowest_resonance": {"frequency_THz": 3.8}, "the_guest's_neighbours": [{"to": "1 O", "distance_Å": 1.8, "stretching_constant_eV_per_Å2": 18.6}, {"to": "2 O"}, {"to": "1 O"}, {"to": "1 Be"}], "principal_stiffnesses_against_moving_that_atom_alone_eV_per_Å2": {"As": [25.8, 26.3, 34.9]}}}, "structure": {"host": {"cell_in_Å": {"r²SCAN": {"a": 2.693, "c": 4.374}, "HSE06": {"a": 2.684, "c": 4.36}, "PBEsol": {"a": 2.694, "c": 4.376}}, "sites_in_r²SCAN": [["Be", "2b", 0.3333, 0.6667, 0.0001], ["O", "2b", 0.3333, 0.6667, 0.3779]], "starting_structure": "a measured one from the Crystallography Open Database"}, "the_guest's_place_in_r²SCAN_as_fractions_of_the_cell": [0.702, 0.297, 0.398], "nearby_atoms_in_r²SCAN_in_Å_from_the_guest_with_x_along_a_and_y_in_the_plane_of_a_and_b": [["As", 0.0, 0.0, 0.0], ["O", -1.55, 0.9, -0.1], ["O", -0.09, 0.05, -1.87], ["O", -0.21, -1.84, -0.28], ["O", 1.49, 1.11, -0.28], ["Be", 1.03, -0.59, 1.75], ["O", -0.12, 0.07, 2.51], ["Be", -0.16, -1.68, -1.9], ["Be", 1.38, 0.98, -1.9], ["Be", -1.57, 0.91, -1.84], ["Be", 1.23, -2.39, 0.33], ["Be", 2.69, 0.14, 0.33], ["Be", 1.27, 2.55, 0.45], ["Be", -1.57, -2.37, 0.45], ["O", 2.51, -1.45, -0.12]]}, "notes": {"on all the methods": ["These values are for this defect alone, spread at random, with no clusters or precipitates. The higher concentrations may be far more than the crystal can dissolve.", "A charged defect comes with free carriers or with other defects that balance its charge, and their own scattering is left out, as is any heat that carriers conduct. For a shallow dopant, the free carriers can scatter more than the dopant does.", "The charge's pull on the ions is included only within the supercell. In 16 tests in r²SCAN, carrying it on to 11 Å by Coulomb's law typically raised the added resistivity by about 10% (from −4 to +21%), so it's probably a little low here, unless other charges screen that pull. The rates at the lowest frequencies typically rose by half, and at most nearly threefold, while some others fell. In 56 more tests it moved the lowest resonance by over 10% in about a tenth, and at most by a factor of two.", "Spin–orbit coupling is left out.", "In r²SCAN, the added resistivity at 1e20 per cm³ changes by 1.4% without the finest mesh of wavevectors, by relaxation times, and by under 0.1% if the second neighbours' own force constants come from the strain alone.", "The pure crystal's own force constants and scattering rates were calculated once beforehand, in 112 core-hours, which the runs below leave out.", "VASP prints its BRMIX warning once in a charged cell's first, rough run, since that starts from neutral atoms' density. That one is harmless."], "on PBEsol": ["An atom beside the defect is held so loosely that it would move by 0.16 Å (root mean square) along its softest direction at 300 K, against 0.05 Å in the pure crystal. Harmonic force constants describe that poorly, so these values are rough."]}, "run_times": ["r²SCAN relaxation in VASP (73 atoms): 788 s on 32 vCPUs (Intel Xeon).", "r²SCAN relaxation in VASP, 2 runs (73 to 193 atoms): 60 to 1,531 s each on 16 vCPUs (AMD EPYC, Intel Xeon).", "r²SCAN force constants in VASP, 10 runs (73 to 193 atoms): 1,297 to 3,352 s each on 16 vCPUs (AMD EPYC, Intel Xeon).", "the change in the force constants, and the supercell's stability, 10 runs: 1 to 2 s each on 4 vCPUs (AMD EPYC, Intel Xeon).", "the T-matrix, and the Boltzmann equation in phono3py, 3 runs: 220 to 331 s each on 16 vCPUs (AMD EPYC, Intel Xeon).", "the scattering's phase shifts, for any resonances, 3 runs: 62 to 74 s each on 16 vCPUs (AMD EPYC, Intel Xeon).", "HSE06 relaxation in VASP (73 atoms): 377 s on 16 vCPUs (AMD EPYC).", "HSE06 force constants in VASP, 2 runs (73 atoms): 2,464 to 3,311 s each on 16 vCPUs (AMD EPYC, Intel Xeon).", "PBEsol relaxation in VASP (73 atoms): 107 s on 16 vCPUs (AMD EPYC).", "PBEsol force constants in VASP (73 atoms): 1,178 s on 16 vCPUs (AMD EPYC)."]}